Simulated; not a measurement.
{"formula": "CoPt8Cu2", "space_group": "C2/m", "property": "orbital make-up of the electronic states", "method": {"name": "r²SCAN, with Löwdin's projections of the states", "program": "our DFT code", "known_error": "In our tests on 61 crystals, our DFT code and VASP agreed within 0.05 eV on a centre and 1 point on a share nine times in ten, but another choice of orbitals often changes a share by 10 to 60% of itself, and typically moves a centre by 0.1 eV, or by 0.3 for an early metal's d and 0.7 for a metal's p."}, "notes": ["Our DFT code projects the states on free atoms' orbitals, made orthogonal by Löwdin's method, and our own script averages over energy, so counts and shares are approximate.", "A shell's centre is the mean energy of the middle 80% of its filled states, over all its element's atoms, and its marks are the means around their 10% and 90% points. Its count includes its share of the bonds, so a formally empty shell has one too.", "Energies are from the Fermi level, and states are counted down to −12 eV. A shell may have gaps between its marks, so its centre is a mean and needn't be a level. Weight in a distant band can pull a mark far out, and the centre too.", "Densities of states are of both spins, and are converged to about 5%, except beside narrow peaks and in dips. Those at the Fermi level are averaged over about 0.1 eV, so beside a steep edge they take in its tail.", "The rest of the states lies in shells that aren't named, such as most elements' outer s, or in no orbital, as between the atoms. Most metals' empty p shells aren't projected on, so their neighbours' counts and shares take in part of that weight.", "These states are calculated without spin–orbit coupling, which would split Pt 5d.", "The remaining notes are on the crystal's structure and ground state.", "r²SCAN puts the magnetic metals Cr, Fe and Co too low in energy beside many of their compounds, so one that has been made can seem unstable, most of all where that element is among its competing phases.", "r²SCAN can give a metal moments that are too large, or that the real one lacks, and can choose the wrong order."], "structure": {"cell": {"a": 13.875, "b": 3.875, "c": 6.111, "beta": 105.51}, "sites": [["Co", "2a", 0, 0, 0], ["Pt", "4i", 0.0946, 0, 0.4474], ["Pt", "4i", 0.1811, 0, 0.9145], ["Pt", "4i", 0.3629, 0, 0.8137], ["Pt", "4i", 0.4524, 0, 0.2734], ["Cu", "4i", 0.2733, 0, 0.3669]], "relaxed_in": "r²SCAN", "starting_structure": "a calculated one from the Alexandria database"}, "values": {"filled_shells": {"Co 3d": {"electrons_per_atom": 7.5, "centre_eV": -2.86, "lower_mark_eV": -5.2, "upper_mark_eV": -0.7}, "Pt 5d": {"electrons_per_atom": 9.0, "centre_eV": -3.46, "lower_mark_eV": -6.1, "upper_mark_eV": -0.8}, "Cu 3d": {"electrons_per_atom": 9.7, "centre_eV": -2.34, "lower_mark_eV": -4.1, "upper_mark_eV": -1.0}}, "states_at_the_fermi_level_per_eV_per_atom": 0.81, "mean_states_per_eV_per_atom_in_ranges_from_the_fermi_level": {"−1.5 to 0 eV": 1.34, "−0.3 to 0 eV": 0.91, "0 to 0.3 eV": 0.73, "0 to 1.5 eV": 0.55}, "shares_at_the_fermi_level_percent": {"Pt 5d": 78, "Co 3d": 8, "Cu 3d": 6, "the rest": 8}, "states_at_the_fermi_level_per_eV_per_atom_of_its_element": {"Co 3d": 0.68, "Pt 5d": 0.86, "Cu 3d": 0.28}}, "ground_state": {"method": "r²SCAN", "program": "our DFT code", "energy_above_hull_meV_per_atom": 32, "magnetic_order": "ferromagnetic"}, "notes_on_the_results": {"notes": ["Within 1.5 eV of the Fermi level the density of states, per eV and atom and averaged over about 0.1 eV, is highest (1.62) at −1.25 eV. Within 1.5 eV of the Fermi level it is lowest (0.33) at the upper end of that range."]}, "run_times": {"this_property": ["Our DFT code, r²SCAN single point with density of states (11 atoms, 600 k-points, 3,564-point k-mesh for the density of states, spin-polarised): 2.9 min on 16 vCPUs (AMD EPYC)."]}}